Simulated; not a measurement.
{"formula": "Ca3Te2S", "space_group": "P-3m1", "property": "lattice thermal conductivity", "of": {"temperature_K": 600}, "method": {"name": "the phonons' Boltzmann equation with three-phonon, four-phonon and isotope scattering, and wave-like tunnelling between branches, on forces from r²SCAN+rVV10", "program": "The DFT code, phono3py 4.13 and FourPhonon 1.3, with our own scripts for the force constants", "known_error": "In our test of r²SCAN near 300 K on 44 crystals that are bonded in three dimensions, it lay typically 13% above single crystals' measured values and 50% above polycrystals', and one in ten was off by a factor of 2."}, "notes": ["Te and S are ordered here on sites with like surroundings, over which a real sample may mix them at random. The conductivity is the ordered model's. Scattering by disorder is left out, so the disordered alloy's may be several times lower, above all where it mixes unlike masses.", "The conductivity is a mean over directions, for the perfect lattice as it is at 0 K, whether or not that survives to this temperature.", "The force constants were fitted to the forces in 124 randomly displaced supercells, with Born charges found by perturbation theory with r²SCAN.", "The strongest bonds set the cubic forces' share, which says little of a loosely held atom.", "The carriers' medians are weighted by the heat that each mode carries, and that of the free path needn't be the product of the other two. These medians follow whichever modes still carry the heat, so more scattering can raise them.", "Branches are counted from the lowest at each wavevector.", "The phonons' mesh has 2,023 wavevectors, and a listed mode's share of the heat is that of all its equivalent wavevectors together. The modes nearest Γ also stand for the longer waves that the mesh misses, so their shares, and those of the lowest frequencies, depend on the mesh.", "Tunnelling between branches is in the conductivity, and is left out of the shares of the heat and of the medians.", "An element's sites are numbered in the order in which the structure lists them.", "Wavevectors q are in the reciprocal axes of the conventional cell.", "The values leave out spin–orbit coupling.", "The remaining notes are on the crystal's structure and ground state.", "The gap in r²SCAN+rVV10 is typically 20 to 30% too narrow, by our tests.", "With spin–orbit coupling a gap in r²SCAN+rVV10 is usually too narrow, so it needn't be nearer the real one than the gap without."], "structure": {"cell": {"a": 4.319, "c": 10.655}, "sites": [["Ca", "1a", 0, 0, 0], ["Ca", "2d", "1/3", "2/3", 0.3549], ["Te", "2d", "1/3", "2/3", 0.8229], ["S", "1b", 0, 0, 0.5]], "relaxed_in": "r²SCAN+rVV10", "starting_structure": "a calculated one from the Open Quantum Materials Database"}, "values": {"conductivity_W_per_m_K": 2.2, "conductivity_by_axis_W_per_m_K": {"a": 2.2, "b": 2.2, "c": 2.2}, "isotopically_pure_conductivity_W_per_m_K": 2.2, "conductivity_in_100_nm_grains_W_per_m_K": 1.7, "conductivity_by_axis_within_one_100_nm_grain_W_per_m_K": {"a": 1.8, "b": 1.8, "c": 1.5}, "frequency_below_which_heat_is_carried_in_100_nm_grains_cm-1": {"50%": 63, "90%": 153}, "percent_of_heat_by_the_lowest_three_branches_in_100_nm_grains": 67, "lattice_thermal_diffusivity_mm2_per_s": 1.5, "isochoric_heat_capacity_MJ_per_m3_K": 1.43, "heat_carriers": {"median_free_path_nm": 15, "median_speed_km_per_s": 2.1, "median_lifetime_ps": 6.9, "percent_of_heat_capacity_that_carries_half_the_heat": 1.9}, "frequency_below_which_heat_is_carried_cm-1": {"50%": 51, "90%": 141}, "percent_of_heat_by_frequency_cm-1": {"0 to 20": 13, "20 to 40": 23, "40 to 60": 22, "60 to 80": 19, "80 to 100": 9, "100 to 120": 1, "120 to 140": 2, "140 to 160": 3, "160 to 180": 2, "180 to 200": 1, "over 200": 4}, "percent_of_heat_by_branch": {"1": 29, "2": 23, "3": 22, "4": 5, "5": 5, "6": 3, "7 to 18": 13}, "modes_that_carry_the_most_heat": [{"branch": 2, "at": "q = (1/17, 0, 1/7)", "equivalent_wavevectors": 6, "frequency_cm-1": 17, "speed_km_per_s": 2.4, "lifetime_ps": 100, "percent_of_heat": 3.3}, {"branch": 1, "at": "q = (1/17, 0, 1/7)", "equivalent_wavevectors": 6, "frequency_cm-1": 17, "speed_km_per_s": 2.4, "lifetime_ps": 110, "percent_of_heat": 3.2}, {"branch": 3, "at": "q = (0, 0, 1/7)", "equivalent_wavevectors": 2, "frequency_cm-1": 20, "speed_km_per_s": 4.4, "lifetime_ps": 83, "percent_of_heat": 3.2}, {"branch": 3, "at": "q = (0, 1/17, 1/7)", "equivalent_wavevectors": 6, "frequency_cm-1": 32, "speed_km_per_s": 4.5, "lifetime_ps": 18, "percent_of_heat": 2.0}, {"branch": 3, "at": "q = (1/17, 0, 0)", "equivalent_wavevectors": 6, "frequency_cm-1": 24, "speed_km_per_s": 4.7, "lifetime_ps": 14, "percent_of_heat": 2.0}, {"branch": 1, "at": "q = (1/17, 1/17, 0)", "equivalent_wavevectors": 6, "frequency_cm-1": 23, "speed_km_per_s": 2.4, "lifetime_ps": 64, "percent_of_heat": 1.8}, {"branch": 1, "at": "q = (0, 1/17, 2/7)", "equivalent_wavevectors": 6, "frequency_cm-1": 25, "speed_km_per_s": 2.5, "lifetime_ps": 67, "percent_of_heat": 1.7}, {"branch": 1, "at": "q = (1/17, 1/17, 3/7)", "equivalent_wavevectors": 12, "frequency_cm-1": 38, "speed_km_per_s": 2.2, "lifetime_ps": 34, "percent_of_heat": 1.3}], "heat_capacity_weighted_anharmonic_linewidth_percent_of_frequency": 3.6, "that_linewidth_without_four_phonon_scattering_percent": 2.0, "cubic_forces_at_classical_thermal_displacements_percent_of_harmonic": 27, "four_phonon_percent_of_heat_carrying_phonons_scattering": 14, "tunnelling_percent_of_conductivity": 7}, "ground_state": {"method": "r²SCAN+rVV10", "program": "dft", "energy_above_hull_meV_per_atom": 46, "magnetic_order": "none"}, "notes_on_the_results": {"notes": ["The conductivity would be 19% higher without four-phonon scattering, and unchanged in the relaxation-time approximation.", "Our own correction for the longest sound waves, which phono3py's mesh samples poorly, gives 7% of the conductivity.", "The grains' walls are taken to scatter every phonon. The conductivity in grains includes 0.17 W/(m K) of tunnelling, which was calculated again with the walls' scattering added to the modes' widths. The values by axis within one grain include tunnelling.", "Tunnelling isn't calculated again for the mean values without four-phonon scattering and with one isotope of each element, but is held at 0.16 W/(m K).", "By the fitted force constants, the lowest optical mode at Γ is 78 cm⁻¹, moving the atoms mostly perpendicular to c, with 87% of its kinetic energy on Te and 13% on Ca (13% on Ca2); and the lowest mode of the waves that double the cell, at A, is 43 cm⁻¹, moving the atoms mostly perpendicular to c, with 78% of its kinetic energy on Te and 22% on Ca (14% on Ca1). A mode can be low because its atoms are heavy, so these shares needn't show which atom is held most loosely.", "A separate calculation of its harmonic spectrum, by frozen waves, found no imaginary mode at its own wavevectors."]}, "run_times": {"this_property": ["Drawing of randomly displaced supercells: 1 s on 4 vCPUs (Intel Xeon).", "r²SCAN+rVV10 single point, 94 runs: from 7 s (30 atoms, 8 k-points) to 24 s (30 atoms, 36 k-points) on 16 vCPUs, summing to 15 min.", "r²SCAN+rVV10 single point, 34 runs: from 11 s to 19 s (both of those: 18 atoms, 16 k-points) on 4 vCPUs (AMD EPYC), summing to 8.6 min.", "r²SCAN DFPT permittivity and Born charges with their ground state (6 atoms, 144 k-points, further k-points of its own for the field's response): 17 s on 16 vCPUs (AMD EPYC).", "phono3py and FourPhonon, phonon Boltzmann transport with three-phonon scattering and randomly sampled four-phonon processes, after a fit of force constants to given forces (6 atoms, 2,023 three-phonon q-points): 3.4 min on 16 vCPUs (AMD EPYC).", "Together these used 5.6 vCPU-hours."]}}